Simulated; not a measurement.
{"material": "amorphous Ge₁₁Te₇₁Se₁₈", "family": "infrared chalcogenide glasses", "design": {"base": "Te", "second": "Se", "second_percent": 18, "third": "Ge", "third_percent": 11, "fourth": null, "fourth_percent": 0}, "nominal_atomic_percent": {"Ge": 11.0, "Se": 18.0, "Te": 71.0}, "method": "One cell of this glass, which learned potentials quenched from the melt and DFT then relaxed. One cell's values scatter about the glass's. The melts were cooled under a load, which was chosen to bring six trial glasses near their measured densities. So fast a quench leaves more disorder than a real glass has, and the composition may really crystallise or unmix. VASP then calculated the cells in r²SCAN+rVV10 at one k-point, without spin. A cell counts as relaxed if no force is over 0.15 eV/Å. A learned potential proposes how the ions follow a strain or a field, and directions in which it slides are pinned. That can leave one cell's modulus a fifth too high. The moduli are Voigt's averages, an upper bound. Neighbours are counted within 0.4 Å of the sum of their covalent radii but not across four-membered rings, and their means are over the atoms. The mean bond length averages each kind of bond's median. The formation energy is from the elements' crystals and molecules, whose runs had their own cutoff and k-meshes, with no correction. The electrons' responses are plain r²SCAN's. The spectrum is of independent electrons on a finer mesh, with the empty bands raised by HSE06's shift. Tauc's line is fitted where α is 100,000 to 400,000 per cm. The index is at 1550 nm, from that spectrum alone. The index leaves out the defects' absorption, below the Tauc gap or under 0.25 eV in r²SCAN. A nearly gapless cell's index can be a fifth from the others'.", "check_against_measurements": {"summary": "Against measurements on chalcogenide films and glasses, this method's mean error, and its root-mean-square error in a change, were: density 3% low and 4% (32 cases, and 1 with no value); Young's modulus 14% low and 20% (32 cases); index 7% high and 11% (18 cases); dielectric constant κ 4% high and 24% (8 cases, and 2 with no value); Tauc gap 22% low and 29% (27 cases). Over amorphous materials of all sorts, they were 1% high and 2% for 50 bond lengths, and 1% high and 13% for 53 coordination numbers. Between like materials the Tauc gap did no better than predicting no change. There were too few cases to judge dielectric constant κ. No formation energy or thermal conductivity was compared.", "properties": {"density": {"bar": "met", "least_change_taken_as_resolved": "10%"}, "Young's modulus": {"bar": "missed, with an error in a change of 20%, against a bar of 13% and 44% for predicting no change", "least_change_taken_as_resolved": "22%"}, "refractive index": {"bar": "missed, with an error in a change of 11%, against a bar of 3.5% and 22% for predicting no change", "least_change_taken_as_resolved": "13%"}, "mean bond length": {"bar": "missed, with an error in a change of 2.7% among films, against a bar of 2% and 22% for predicting no change", "least_change_taken_as_resolved": "4%"}, "mean coordination number": {"bar": "missed, with an error in a change of 13% (15% among films), against a bar of 10% and 69% for predicting no change", "least_change_taken_as_resolved": "17%"}}, "failed": {"Tauc gap, between like materials": "an error in a change of 29%, against a bar of 9% and 24% for predicting no change"}}, "atoms_in_the_cell": {"Ge": 11, "Se": 18, "Te": 71}, "density_g_per_cm3": 5.391, "youngs_modulus_gpa": 18.926, "mean_coordination": 2.34, "mean_bond_length_angstrom": 2.684, "formation_energy_ev_per_atom": 0.051, "bulk_modulus_gpa": 15.819, "shear_modulus_gpa": 7.276, "failures": [], "structure_from_the_learned_potential": {"cubic_cell_side_angstrom": 15.121, "positions_angstrom": {"Ge": [[11.989, 10.298, 5.421], [0.044, 0.103, 11.126], [14.929, 11.331, 7.22], [0.219, 8.328, 5.023], [9.731, 2.531, 6.722], [9.979, 8.864, 5.405], [10.583, 6.491, 2.425], [2.748, 9.614, 2.451], [7.626, 4.136, 1.5], [9.209, 4.899, 8.558], [9.88, 11.565, 3.002]], "Se": [[6.777, 1.997, 1.044], [11.249, 4.21, 7.529], [4.766, 9.094, 1.27], [1.765, 7.596, 3.368], [3.405, 1.625, 0.059], [1.447, 9.743, 6.483], [14.326, 6.513, 6.165], [8.103, 2.787, 8.502], [10.481, 0.374, 6.421], [10.646, 6.71, 4.86], [8.185, 2.92, 12.916], [7.861, 6.272, 7.141], [11.424, 12.445, 4.589], [13.514, 9.317, 3.827], [8.388, 3.44, 4.942], [8.363, 10.007, 4.076], [12.823, 10.26, 7.623], [11.152, 10.378, 1.355]], "Te": [[4.011, 5.397, 9.347], [1.189, 2.586, 0.724], [4.32, 7.036, 14.973], [6.116, 14.441, 13.608], [8.696, 13.468, 1.744], [0.736, 11.8, 9.632], [6.114, 5.69, 2.897], [12.424, 4.247, 0.017], [4.955, 9.834, 11.645], [3.626, 9.765, 9.117], [1.304, 14.195, 2.209], [14.122, 8.559, 0.118], [14.446, 1.199, 3.574], [4.308, 3.417, 13.532], [8.963, 12.038, 7.394], [2.622, 7.854, 12.962], [8.151, 7.547, 1.634], [4.389, 4.062, 6.41], [0.962, 2.678, 6.588], [9.877, 3.74, 2.82], [13.548, 13.901, 0.098], [3.622, 13.479, 10.238], [13.039, 3.524, 4.397], [8.916, 8.519, 7.809], [13.653, 1.354, 7.039], [2.022, 4.205, 2.914], [12.989, 1.237, 9.766], [8.217, 5.659, 14.612], [9.9, 11.645, 14.556], [2.211, 13.539, 12.693], [4.867, 7.59, 7.906], [5.067, 13.274, 7.289], [0.895, 5.943, 8.035], [15.1, 11.941, 3.216], [13.642, 12.896, 10.908], [0.492, 6.4, 14.145], [13.697, 6.93, 11.677], [14.435, 1.012, 13.585], [8.898, 1.297, 14.822], [13.474, 4.003, 10.579], [5.308, 14.771, 3.102], [12.312, 0.366, 1.944], [4.524, 3.211, 3.6], [3.268, 2.3, 11.212], [9.777, 6.108, 10.849], [1.167, 10.628, 0.635], [5.599, 0.262, 10.952], [5.825, 12.001, 2.91], [8.078, 9.419, 13.223], [11.143, 0.388, 12.541], [10.133, 11.282, 9.95], [4.825, 1.558, 7.498], [6.392, 10.877, 7.915], [14.702, 13.375, 5.692], [4.263, 12.436, 14.162], [13.878, 5.115, 2.277], [9.141, 15.052, 10.674], [8.301, 12.567, 11.611], [11.852, 7.485, 9.575], [10.686, 3.246, 11.984], [0.65, 3.537, 12.116], [7.769, 14.556, 6.906], [6.952, 8.03, 10.943], [3.757, 11.008, 4.417], [2.174, 0.808, 8.294], [11.17, 9.845, 12.686], [6.13, 5.326, 11.34], [0.468, 7.971, 9.83], [11.692, 6.837, 14.319], [2.938, 14.779, 4.403], [13.923, 10.735, 13.014]]}}, "structure_relaxed_by_dft": {"cubic_cell_side_angstrom": 15.146, "positions_angstrom": {"Ge": [[11.97, 10.198, 5.437], [15.07, 0.118, 11.455], [14.892, 11.399, 7.21], [0.212, 8.343, 5.081], [9.774, 2.51, 6.641], [9.933, 8.817, 5.461], [10.716, 6.567, 2.469], [2.844, 9.579, 2.534], [7.793, 4.055, 1.45], [9.223, 4.823, 8.584], [9.831, 11.501, 2.993]], "Se": [[7.053, 1.858, 1.012], [11.289, 4.144, 7.567], [4.878, 9.056, 1.37], [1.804, 7.586, 3.467], [3.799, 1.876, 0.248], [1.409, 9.796, 6.534], [14.314, 6.544, 6.216], [8.079, 2.734, 8.382], [10.547, 0.349, 6.239], [10.368, 6.612, 4.904], [8.287, 2.872, 12.871], [7.781, 6.275, 7.378], [11.473, 12.333, 4.515], [13.478, 9.159, 3.85], [8.525, 3.456, 4.828], [8.324, 10.012, 4.143], [12.834, 10.244, 7.637], [11.001, 10.277, 1.273]], "Te": [[3.835, 5.538, 9.405], [1.42, 2.303, 1.055], [4.33, 6.978, 0.008], [6.261, 14.389, 13.539], [8.723, 13.459, 1.738], [0.656, 12.022, 9.61], [6.276, 5.724, 2.769], [12.525, 4.304, 0.129], [5.091, 9.94, 11.807], [3.553, 9.902, 9.299], [1.119, 14.144, 2.095], [14.27, 8.626, 0.141], [14.209, 1.19, 3.288], [4.411, 3.682, 13.634], [8.866, 12.043, 7.221], [2.741, 7.898, 13.051], [8.243, 7.45, 1.433], [4.378, 3.934, 6.377], [1.154, 2.858, 6.518], [10.106, 3.773, 2.731], [13.138, 13.639, 0.206], [3.549, 13.75, 10.306], [13.155, 3.588, 4.422], [8.887, 8.533, 7.894], [13.911, 1.428, 6.959], [2.083, 4.295, 2.89], [13.099, 1.215, 9.683], [8.324, 5.468, 14.483], [9.944, 11.666, 14.477], [2.256, 14.036, 12.784], [4.664, 7.763, 7.978], [5.115, 13.446, 7.118], [0.762, 5.907, 8.133], [15.097, 11.858, 3.192], [13.563, 12.923, 10.971], [0.608, 6.473, 14.159], [13.763, 6.908, 11.748], [14.152, 0.751, 13.942], [9.17, 1.273, 14.752], [13.605, 3.964, 10.603], [5.193, 14.857, 3.191], [11.847, 15.099, 2.157], [4.559, 3.223, 3.655], [3.198, 2.555, 11.387], [9.757, 6.026, 10.895], [1.327, 10.562, 0.607], [5.657, 0.326, 10.945], [5.777, 12.094, 2.911], [8.146, 9.615, 13.239], [11.205, 0.367, 12.342], [10.206, 11.522, 9.678], [4.788, 1.42, 7.691], [6.263, 11.059, 7.988], [14.614, 13.375, 5.606], [4.243, 12.562, 14.12], [13.987, 5.262, 2.319], [9.074, 15.112, 10.547], [8.382, 12.585, 11.532], [11.898, 7.271, 9.623], [10.794, 3.228, 11.96], [0.517, 3.222, 12.378], [7.894, 14.575, 6.469], [6.936, 8.067, 10.934], [3.794, 11.036, 4.48], [2.079, 0.977, 8.393], [11.329, 9.904, 12.651], [5.964, 5.464, 11.351], [0.326, 8.079, 9.789], [11.827, 6.871, 14.345], [2.743, 14.728, 4.306], [14.005, 10.8, 13.093]]}}, "run_times": ["melt and quench on a learned NEP in LAMMPS, and an anneal on PET-MAD-S 1.6, 6 runs (100 atoms): 720 to 856 s each on 4 vCPUs (AMD EPYC).", "r²SCAN+rVV10 relaxation in VASP, 6 runs (100 atoms): 771 to 2,138 s each on 16 vCPUs (AMD EPYC, Intel Xeon).", "a step, with no result, 4 runs: 117 to 9,683 s each on 16 vCPUs (AMD EPYC, Intel Xeon).", "r²SCAN+rVV10 elastic constants in VASP, 6 runs (100 atoms): 1,116 to 2,487 s each on 16 vCPUs (AMD EPYC, Intel Xeon).", "HSE06 levels in VASP, 4 runs (100 atoms): 182 to 342 s each on 16 vCPUs (AMD EPYC, Intel Xeon).", "r²SCAN optical spectrum in VASP, 4 runs (100 atoms): 565 to 1,381 s each on 16 vCPUs (AMD EPYC, Intel Xeon)."]}